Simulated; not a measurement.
{"formula": "La2Rh4Bi3", "space_group": "Cmce", "property": "plasma frequency and Fermi velocity", "method": {"name": "r²SCAN", "program": "The DFT code and BoltzTraP2 26.3.1", "known_error": "In our tests on 28 metals, its plasma frequencies missed the measured ones by 13% in the median and were mostly too high, most of all in the magnets Fe and FeSn, at 1.7 and 2.6 times the measured."}, "notes": ["BoltzTraP2 interpolated the bands from 4796 irreducible k-points. The sums over the Fermi surface are at 300 K, without spin–orbit coupling. The plasma frequency is Drude's, unscreened. All electrons are taken to have one mean free path λ, which isn't calculated. Correlations that make electrons heavier are left out."], "values": {"plasma_frequency_eV": 2.41, "rms_fermi_velocity_1e5_m_per_s": 2.69, "resistivity_times_mean_free_path_1e-16_ohm_m2": 25.4, "lowest_plasma_frequency_eV": 2.2, "highest_plasma_frequency_eV": 2.67, "resistivity_times_mean_free_path_along_best_axis_1e-16_ohm_m2": 21.5, "resistivity_times_mean_free_path_along_worst_axis_1e-16_ohm_m2": 32.0}, "structure": {"cell": {"a": 6.388, "b": 16.88, "c": 7.358}, "sites": [["La", "8f", 0, 0.1016, 0.4257], ["Rh", "8e", 0.25, 0.4243, 0.25], ["Rh", "8f", 0, 0.1657, 0.018], ["Bi", "4a", 0, 0, 0], ["Bi", "8e", 0.25, 0.2599, 0.25]], "relaxed_in": "r²SCAN", "starting_structure": "a calculated one from the Alexandria database"}, "ground_state": {"method": "r²SCAN", "program": "dft", "energy_above_hull_meV_per_atom": 43, "magnetic_order": "none"}, "notes_on_the_results": {"notes": ["The plasma frequency is 2.67 eV along a, 2.31 along c and 2.20 along b, with a root mean square of 2.41. On their own k-mesh, these sums have 0.67 states per eV and atom at the Fermi level.", "The resistivity times λ is 21.5 × 10⁻¹⁶ Ω m² along a, 24.9 along c and 32.0 along b, with a harmonic mean of 25.4."]}, "run_times": {"this_property": ["r²SCAN single point with band energies, 17 runs (18 atoms, 120 k-points): from 35 s (bands at 116 k-points) to 3.4 min (bands at 799 k-points) on 16 vCPUs (Intel Xeon), summing to 27 min.", "BoltzTraP2, band interpolation and Boltzmann transport, 5 runs (18 atoms, 6 bands): from 2 s (240 irreducible k-points) to 20 s (1,670 irreducible k-points) on 4 vCPUs (AMD EPYC), summing to 32 s.", "BoltzTraP2, band interpolation and Boltzmann transport (18 atoms, 6 bands, 4,796 irreducible k-points): 68 s on 32 vCPUs (Intel Xeon).", "Together these used 7.9 vCPU-hours."]}}